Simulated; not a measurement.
{"step": "CH3OH* → CH3* + OH*", "face": "MnP-type RhSi(011)", "about": "Part of a network of reactions for the thermal atomic layer deposition of RhSi on itself. The slab was cut from the crystal at rev-vdW-DF2's lattice (a = 5.570, b = 3.107, c = 6.393 Å), and is 7.0 Å thick, with its lowest 50% of atoms held and Si outermost. In rev-vdW-DF2 it had the lowest surface energy of 38 endings of 9 low-index faces that aren't polar, each in its smallest cell, at chemical potentials midway between those of the film's equilibria with its two neighbouring solids. In rev-vdW-DF2's tests of this slab with Cl, CO and an adatom, a finer k-mesh than the energies' moved an energy of adsorption by up to 0.02 eV (1.2%), and more held layers by 0.05 eV (3.8%), where the percentages are of those energies' mean size. The film is taken to be this form of the crystal, though it may grow in another, or be amorphous.", "method": "Plane-wave PAW DFT in our DFT code. rev-vdW-DF2 made the structures and vibrations, from starts that learned potentials proposed, and r²SCAN+rVV10, optB88-vdW and RPBE are single points on those structures. optB88-vdW is close kin to rev-vdW-DF2, so their agreement shows little, and RPBE has no dispersion, so it binds large fragments too weakly. A star marks what is adsorbed. Each fragment is alone in its cell on a clean face, where a film that grows is crowded and rough. Energies are electronic, with no zero-point energy unless they say so. The slab is Rh48Si48, with its lowest 48 atoms held, in a cell of 1.58 nm² by 25 Å, with a dipole correction. Its k-mesh is 2×2 shifted for structures and 2×2 shifted for energies, which are extrapolated from a Gaussian smearing of 0.2 eV. Each energy had a search for lower electronic states. rev-vdW-DF2's also tested for a magnet, and the other methods have spin only where it found one. Wavenumbers are with the slab held still, so by the reduced mass the stretch of a bond to one of its atoms is too low, by up to about half where that atom is much the lighter. Reactants and products are each at their lowest found, and apart, from runs that aren't among those timed here. Free molecules and solids were relaxed in rev-vdW-DF2 too, in cells and meshes of their own, and each method has one cutoff for them and the slab. Atoms count as bonded within 1.22 times the sum of their covalent radii plus 0.1 Å, and hollows of different stacking aren't told apart.", "search": "The learned potential PET-MAD began 18 scans and 40 guesses with the bonds half made, and refined the lowest, which it also tried at 24 other places. Another learned potential climbed from 32 copies of the lowest tops. DFT tried 4 of the lowest paths, and a lower one may exist. Moves between sites and conformers are taken to be faster than the step. One calculator jumped between all these structures, which is the likely cause of any warning on its trajectory's energy.", "known_errors": ["Against 15 barriers of small molecules on Ru, Rh, Ir and NiAl, derived from measurements (three are those of functionals that match molecular beams, one of them RPBE), the mean absolute error was 0.41 eV (46% of the mean size) in rev-vdW-DF2, 0.50 (55%) in r²SCAN+rVV10, 0.35 (39%) in optB88-vdW and 0.16 (18%) in RPBE. On average rev-vdW-DF2 put the 7 from the gas 0.56 eV (77%) too low, the 5 splittings on the surface 0.29 eV (31%) too low and the 3 recombinations 0.28 eV (22%) too high. In rev-vdW-DF2, 29 differences between them of over 0.2 eV (0.87 on average) were 58% off, and 86% had the right sign. So rev-vdW-DF2 missed our pass mark (0.2 eV and 25%, with differences under 50% off and 85% right in sign). RPBE met it. Trends between faces are barely tested. No measured case had a halogen, a precursor or a large ligand, or was on Mo or a silicide.", "A random 162 steps were searched again on PET-MAD alone, about three times as hard and from another seed. In rev-vdW-DF2 its top was over 0.1 eV lower (about 14% of a typical barrier) in 24, and that much higher in 11. Only 10 of the lower ones were converged saddles that lead to the products, and those were at most 0.5 eV lower.", "As a test of the program alone, VASP made r²SCAN+rVV10 single points on the same structures for 1099 steps of smaller fragments without spin. Its barriers differed from our DFT code's by a mean 0.004 eV (0.6% of their mean size), and by at most 0.03."], "outcome": "The top is a saddle that was converged on DFT's forces, with a negative curvature along its mode. DFT relaxations from its two sides gave the structures before and after it. Those could stop at 0.05 eV/Å, so either may be a shelf and no true minimum.", "top_above_the_reactants_eV": {"rev-vdW-DF2": 1.09, "r²SCAN+rVV10": 1.07, "optB88-vdW": 1.01, "RPBE": 1.13, "range": "0.12 eV, 11% of their mean size (0.08 eV without RPBE)"}, "top_above_the_free_molecule_eV": {"rev-vdW-DF2": 0.2, "r²SCAN+rVV10": 0.03, "optB88-vdW": 0.1, "RPBE": 0.81, "range": "0.78 eV, 274% of their mean size (0.17 eV without RPBE)", "signs": "too near zero to tell"}, "reaction_energy_eV": {"rev-vdW-DF2": -1.67, "r²SCAN+rVV10": -1.83, "optB88-vdW": -1.76, "RPBE": -1.8, "range": "0.16 eV, 9% of their mean size (0.16 eV without RPBE)", "signs": "agree"}, "rates": {"about": "By transition-state theory, at kT/h over the highest in free energy of the top and the two sides, with no tunnelling, diffusion or count of equivalent paths. Where two fragments meet, a constant is per site, and is to be multiplied by both coverages. The adsorbate's atoms vibrate harmonically on a rigid slab, with imaginary modes and those under 50 cm⁻¹ raised to that, which understates the entropy of what is loosely bound.", "°C": [200, 300, 400], "forward": {"rev-vdW-DF2_zero_point_change_to_the_top_eV": -0.14, "rev-vdW-DF2_prefactor_over_the_top_at_300_°C_per_s": "6.9e+12", "log10_rate_constant_per_s": {"rev-vdW-DF2": [2.6, 4.5, 5.8], "r²SCAN+rVV10": [2.8, 4.7, 6.0], "optB88-vdW": [3.5, 5.2, 6.4], "RPBE": [2.2, 4.1, 5.5], "range": [1.3, 1.1, 0.9], "range_without_RPBE": [0.9, 0.7, 0.6]}}, "backward": {"rev-vdW-DF2_zero_point_change_to_the_top_eV": -0.04, "rev-vdW-DF2_prefactor_over_the_top_at_300_°C_per_s": "5.3e+12", "log10_rate_constant_per_s": {"rev-vdW-DF2": [-16.4, -11.2, -7.7], "r²SCAN+rVV10": [-17.8, -12.5, -8.7], "optB88-vdW": [-16.4, -11.3, -7.7], "RPBE": [-18.1, -12.7, -8.9], "range": [1.7, 1.5, 1.2], "range_without_RPBE": [1.4, 1.3, 1.0]}}, "from_the_gas": {"about": "Of an ideal gas that is trapped at every collision, and then either leaves or takes this step, on 15 sites a nm².", "collisions_per_site_and_s_at_10_Pa": [14000.0, 13000.0, 12000.0], "log10_chance_per_collision": {"rev-vdW-DF2": [-4.8, -4.4, -4.0], "r²SCAN+rVV10": [-3.0, -2.9, -2.8], "optB88-vdW": [-3.8, -3.6, -3.4], "RPBE": [-11.3, -9.8, -8.6], "range": [8.3, 6.9, 5.8], "range_without_RPBE": [1.8, 1.5, 1.2]}}}, "in_rev-vdW-DF2": {"apart": {"CH3OH*": "O to 1 Si", "CH3*": "C to 1 Si", "OH*": "O to 1 Si"}, "along_the_path": {"before": {"eV_against_the_top_on_the_structures_mesh": -1.08, "parting_C1–O5_Å": 1.47, "bonded": "O to 1 Si"}, "top": {"eV_against_the_top_on_the_structures_mesh": 0.0, "parting_C1–O5_Å": 2.17, "bonded": "O to 1 Si"}, "after": {"eV_against_the_top_on_the_structures_mesh": -1.68, "parting_C1–O5_Å": 3.61, "bonded": "C to 1 Rh; O to 1 Si"}}, "at_the_top": {"bonds_to_the_slab_Å": {"O5–Si(s)": [1.74]}, "own_bonds_Å": {"C1–H2": 1.09, "C1–H3": 1.09, "C1–H4": 1.09, "O5–H6": 0.98}, "bader_charge_e": -0.52, "bader_charges_e": {"C1": -0.03, "H2": 0.08, "H3": 0.06, "H4": 0.07, "O5": -1.26, "H6": 0.56}, "work_function_eV": {"clean": 4.84, "with_it": 4.53}, "moment_of_the_cell_μB": 0.51, "largest_move_of_a_slab_atom_Å": 0.2, "wavenumbers_cm-1": "367i 64 110 148 154 191 461 496 559 682 854 915 1349 1359 2975 3164 3185 3606", "structure_Å": "C1 0.00 0.00 2.19; H2 0.26 0.91 1.65; H3 0.22 -0.06 3.26; H4 -0.21 -0.91 1.64; O5 -2.06 0.62 1.90; H6 -2.57 -0.10 2.32; Si(s) -2.37 0.74 0.20"}}, "notes": ["The top's structure and vibrations were found without spin. Its single point has spin, which lowers it by 0.03 eV in rev-vdW-DF2.", "No barrier was sought between the gas and its adsorbed state."], "doubts": ["Some of these results are doubtful; see the notes after them."], "notes_on_the_results": {"doubts": ["The top has a force of 0.37 eV/Å in the run that gave its energy."]}, "run_times": ["a search for a fragment's poses with the learned potential PET-MAD (102 atoms): 240 s on 16 vCPUs (AMD EPYC).", "a search for a step's saddles with the learned potential PET-MAD (102 atoms): 1,395 s on 16 vCPUs (AMD EPYC).", "rev-vdW-DF2 search for a saddle and its ends in our DFT code, with the learned potential PET-MAD choosing the steps, 2 runs (102 atoms): 1,087 to 1,937 s each on 16 vCPUs (Intel Xeon).", "rev-vdW-DF2 relaxation of a slab in our DFT code (96 atoms): 34 s on 16 vCPUs (AMD EPYC).", "rev-vdW-DF2 single point on a slab in our DFT code, with a search for lower electronic states, 3 runs (96 to 102 atoms): 30 to 571 s each on 16 vCPUs (AMD EPYC, Intel Xeon).", "r²SCAN+rVV10 single point on a slab in our DFT code, with a search for lower electronic states, 2 runs (96 to 102 atoms): 138 to 422 s each on 16 vCPUs (AMD EPYC).", "optB88-vdW single point on a slab in our DFT code, with a search for lower electronic states, 2 runs (96 to 102 atoms): 26 to 184 s each on 16 vCPUs (AMD EPYC).", "RPBE single point on a slab in our DFT code, with a search for lower electronic states, 2 runs (96 to 102 atoms): 19 to 533 s each on 16 vCPUs (AMD EPYC, Intel Xeon).", "searches for saddles and their ends with a learned potential, and not DFT (102 atoms): 15 s on one shared H100.", "rev-vdW-DF2 force constants of an adsorbate by finite differences in our DFT code (102 atoms): 1,070 s on 16 vCPUs (AMD EPYC)."]}